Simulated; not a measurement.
{"formula": "Zr2MnGa8", "space_group": "P4/mmm", "property": "plasma frequency and Fermi velocity", "method": {"name": "r²SCAN", "program": "The DFT code and BoltzTraP2 26.3.1", "known_error": "In our tests on 28 metals, its plasma frequencies missed the measured ones by 13% in the median and were mostly too high, most of all in the magnets Fe and FeSn, at 1.7 and 2.6 times the measured."}, "notes": ["BoltzTraP2 interpolated the bands from 2669 irreducible k-points. The sums over the Fermi surface are at 300 K, without spin–orbit coupling. The plasma frequency is Drude's, unscreened. All electrons are taken to have one mean free path λ, which isn't calculated. Correlations that make electrons heavier are left out.", "These are the figures of the magnetic order that is given, and can change much with that order.", "The remaining notes are on the crystal's structure and ground state.", "r²SCAN can give a metal moments that are too large, or that the real one lacks, and can choose the wrong order."], "structure": {"cell": {"a": 4.101, "c": 10.958}, "sites": [["Zr", "2g", 0, 0, 0.3162], ["Mn", "1a", 0, 0, 0], ["Ga", "2e", 0, 0.5, 0.5], ["Ga", "2h", 0.5, 0.5, 0.3101], ["Ga", "4i", 0, 0.5, 0.1246]], "relaxed_in": "r²SCAN", "starting_structure": "a calculated one, made by putting other elements into a structure from the Materials Project or the Crystallography Open Database and relaxing it with the learned potential PET-OMat"}, "values": {"plasma_frequency_eV": 3.65, "rms_fermi_velocity_1e5_m_per_s": 5.23, "resistivity_times_mean_free_path_1e-16_ohm_m2": 21.0, "lowest_plasma_frequency_eV": 3.56, "highest_plasma_frequency_eV": 3.82, "resistivity_times_mean_free_path_along_best_axis_1e-16_ohm_m2": 19.2, "resistivity_times_mean_free_path_along_worst_axis_1e-16_ohm_m2": 21.9}, "ground_state": {"method": "r²SCAN", "program": "dft", "energy_above_hull_meV_per_atom": 35, "magnetic_order": "antiferromagnetic"}, "notes_on_the_results": {"notes": ["The plasma frequency is 3.56 eV in the ab plane and 3.82 along c, with a root mean square of 3.65. On their own k-mesh, these sums have 0.31 states per eV and atom at the Fermi level.", "The resistivity times λ is 21.9 × 10⁻¹⁶ Ω m² in the ab plane and 19.2 along c, with a harmonic mean of 21.0.", "The remaining notes are on the crystal's structure and ground state.", "Against the structure on which the magnetic orders were first compared, the lowest one's relaxation shifts atoms by up to 0.04 Å."]}, "run_times": {"this_property": ["r²SCAN single point with band energies, 16 runs (22 atoms, 243 k-points, spin-polarised): from 28 s (bands at 30 k-points) to 2.7 min (bands at 320 k-points) on 16 vCPUs (AMD EPYC), summing to 26 min.", "BoltzTraP2, band interpolation and Boltzmann transport, 6 runs (22 atoms): from 5 s (16 bands, 30 irreducible k-points) to 77 s (18 bands, 2,669 irreducible k-points) on 4 vCPUs (AMD EPYC), summing to 2.0 min.", "Together these used 7.0 vCPU-hours."]}}